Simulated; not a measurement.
{"material": "A free film of α (corundum, R-3c) Ga2O3 with (11-20) faces, 5 layers of cations thick, at its crystal's own lattice, bare", "series": ["A free film of α (corundum, R-3c) Ga2O3 with (11-20) faces, at its crystal's own lattice, bare. What changes is the thickness.", "A free film of a compound in the phase α (corundum, R-3c) with (11-20) faces, 5 layers of cations thick, at its crystal's own lattice, bare. What changes is the compound."], "method": "Plane-wave PAW DFT in VASP 6.6.1, with static nuclei and a 600 eV cutoff, on a neutral periodic film of Ga20O30 with 14 Å of vacuum and a dipole correction. It was cut from the crystal's r²SCAN+rVV10 structure (indexed on a cell of 4.991, 4.991 and 13.437 Å at 90.0°, 90.0° and 120.0°), with a face of 5.326 × 7.299 Å at 84.9°. Energies are on a 2×2 k-mesh that is shifted off Γ. Levels are on a 4×2 one with Γ, which can miss a band's edge, and so are HSE06's energies, as differences from r²SCAN+rVV10's. One-shot HSE06 is HSE06's energy and levels on r²SCAN+rVV10's orbitals, without self-consistency. There is no vibrational energy, substrate or electrode. The learned potential PET-MAD, with an electrostatic term of ours, relaxed 263 arrangements of a face on 1 cut between the layers of cations, with the inside held, and then 34 whole films. It also relaxed 6 starts made from the forms that like films take at another thickness or strain, in a smaller cell or in a like compound. With steps from PET-MAD, r²SCAN+rVV10 relaxed 6 structures, and this is the lowest that keeps the phase. The others ended +0.00, +0.00, +0.00, +0.01 and +0.01 eV from it. No larger cell was searched, and no other phase unless this film or a like one fell into it. Every atom was free, with no symmetry. The other functionals' values are single points on that structure and on its crystal's. By our own marks, a film keeps its phase if at most a twentieth of its middle layers' bonds break, as few are new, and as vectors they lie within 0.35 Å of the crystal's on average. A bond that moves by over 1.2 Å counts as broken.", "known_errors": ["r²SCAN+rVV10's bare surface energies, as means over Wulff shapes, against 17 measured on oxides, nearly all by calorimetry on powders: 28% off on average (our mark is 25%), and 7 are too large in size; the changes between them are 79% off (mark 50%), and 37 of 49 go the right way. This missed our marks. The measurements disagree too: monoclinic ZrO2 has 3.45 J/m² by its heat of solution (Radha et al., 2009), and 1.93 by that of adsorbing water (Drazin and Castro, 2015).", "r²SCAN+rVV10's shifts of the outer atoms, against 18 from diffraction on TiO2, Al2O3, MgO and ZnO: 64% off on average (our mark is 40%), and 12 are too large in size; 16 of 18 have the right sign. This missed our marks.", "The crystals' ionisation energies in HSE06, one-shot or self-consistent, against 9 from photoemission on oxides and GaN: 7% off on average (our mark is 10%), and 3 are too large in size; the changes between them are 71% off (mark 50%), and 24 of 27 go the right way. This missed our marks.", "A search with twice the effort, from another seed, found a lower form, by over 0.02 J/m², in 0 of 40 bare films that keep their phase. The largest gain was 0.00 J/m², or 0% of their mean surface energy.", "The records give the forms so found, but a film with no such start may have missed as much.", "In PBEsol, Quantum ESPRESSO's energies for each area differ from VASP's by 1.1% on average, in 82 of our bare films.", "On average over the 11 of our bare Ga2O3 films that had both, one-shot HSE06 differs from self-consistent HSE06 by 0.3% in the energy for each area, +0.09 eV (+1.2%) in the ionisation energy and +0.02 eV (+0.5%) in the gap."], "thickness_at_the_crystal's_density_nm": 1.25, "r²SCAN+rVV10_phase": "Of the 48 bonds that its middle has as cut, it has broken 0, and it has made 0 new. As vectors they lie 0.09 Å from the crystal's. The coordination there is 5.7. So it keeps its phase.", "energies": {"about": "The film's energy over that of its crystal, for the area of its two faces, so it's their mean.", "surface_energy_J_per_m2": {"r²SCAN+rVV10": 1.9, "r²SCAN": 1.621, "PBEsol": 1.452, "LDA": 1.757, "one-shot HSE06": 1.417, "spread_as_percent_of_the_main_value": 25}, "the_compound's_usual_phase": "β (C2/m)", "the_film's_energy_over_that_phase's_crystal_meV_per_cation": {"r²SCAN+rVV10": 457.8, "r²SCAN": 420.2, "PBEsol": 375.6, "LDA": 418.5, "one-shot HSE06": 414.8}, "its_own_crystal's_part_of_that_meV_per_cation": {"r²SCAN+rVV10": -1.3, "r²SCAN": 28.6, "PBEsol": 24.7, "LDA": -6.1, "one-shot HSE06": 72.4}}, "r²SCAN+rVV10_stress": {"about": "The film's stress beyond its crystal's, as the mean of its two faces. It's positive where a face would shrink, and x is along the cell's first axis.", "surface_stress_N_per_m": {"xx": 1.37, "yy": 3.83, "xy": -1.19}}, "levels_eV": {"the_top's_vacuum_over_the_bottom's": {"r²SCAN+rVV10": 0.01, "r²SCAN": 0.01, "PBEsol": 0.01, "LDA": 0.01}, "about_the_edges": "Against the vacuum beside each face. The film's own edges are its last filled and first empty levels, wherever in the film they lie. The crystal's edges are those of the bulk, placed by the mean potential at the middle layers' cations, so they leave out surface states and confinement.", "the_film's_own_edges": {"r²SCAN+rVV10": {"top": {"ionisation_energy": 7.44, "electron_affinity": 5.0}, "bottom": {"ionisation_energy": 7.43, "electron_affinity": 4.99}, "gap": 2.44}, "one-shot HSE06": {"top": {"ionisation_energy": 8.28, "electron_affinity": 4.71}, "bottom": {"ionisation_energy": 8.27, "electron_affinity": 4.7}, "gap": 3.57}}, "the_crystal's_edges": {"r²SCAN+rVV10": {"top": {"ionisation_energy": 8.39, "electron_affinity": 4.9}, "bottom": {"ionisation_energy": 8.38, "electron_affinity": 4.89}, "gap": 3.48}, "one-shot HSE06": {"top": {"ionisation_energy": 9.17, "electron_affinity": 4.6}, "bottom": {"ionisation_energy": 9.16, "electron_affinity": 4.59}, "gap": 4.56}}}, "r²SCAN+rVV10_structure": {"about": "Coordinations are Hoppe's effective ones, with their weighted bond lengths. An anion's charge is Bader's, with its hydrogens'. A face's anions are those down to 1.2 Å under its outer layer of cations.", "space_group_within_0.05_A": "P-1", "its_cut_leaves_two_like_faces": true, "the_crystal": {"coordination": 5.7, "bond_A": 1.984, "bader_charge_e": 1.98, "anions": ["6 O on 4 cations at 2.00 Å, -1.32 e"]}, "layers_of_cations_from_the_top": {"coordination": [4.3, 5.3, 5.7, 5.3, 4.3], "bond_A": [1.93, 1.966, 1.987, 1.966, 1.93], "bader_charge_e": [1.91, 1.97, 1.97, 1.97, 1.91]}, "spacings_between_them_A": [2.579, 2.505, 2.505, 2.58], "their_changes_from_the_crystal's_percent": [3.4, 0.4, 0.4, 3.4], "each_face's_anions_and_any_foreign_ones_inside": {"top": ["1 O on 2 cations at 1.81 Å, -1.23 e", "3 O on 3 cations at 1.96 Å, -1.26 e", "2 O on 4 cations at 2.04 Å, -1.30 e"], "bottom": ["1 O on 2 cations at 1.81 Å, -1.23 e", "3 O on 3 cations at 1.97 Å, -1.26 e", "2 O on 4 cations at 2.04 Å, -1.30 e"]}, "cell_A": [[5.326, 0.0, 0.0], [0.649, 7.27, 0.0], [0.0, 0.0, 25.8]], "fractional_positions": {"O": "0.4728 0.3695 0.7292; 0.8215 0.9779 0.7288; 0.9919 0.6034 0.7252; 0.2402 0.1086 0.6781; 0.4270 0.7322 0.6724; 0.8301 0.3726 0.6624; 0.9803 0.7683 0.6306; 0.3267 0.4071 0.6247; 0.6421 0.0963 0.6223; 0.3438 0.9006 0.5704; 0.6420 0.6019 0.5690; 0.0046 0.2448 0.5599; 0.5067 0.2537 0.5363; 0.1425 0.5999 0.5297; 0.8425 0.9028 0.5265; 0.1573 0.0958 0.4735; 0.8574 0.3986 0.4704; 0.4933 0.7448 0.4637; 0.9954 0.7537 0.4402; 0.3580 0.3966 0.4310; 0.6562 0.0980 0.4296; 0.3578 0.9023 0.3777; 0.6735 0.5914 0.3754; 0.0196 0.2305 0.3695; 0.1704 0.6258 0.3376; 0.5735 0.2665 0.3275; 0.7600 0.8901 0.3220; 0.0086 0.3952 0.2747; 0.1785 0.0206 0.2713; 0.5278 0.6294 0.2708", "Ga": "0.6626 0.5644 0.7040; 0.6130 0.1450 0.6961; 0.0863 0.8483 0.6961; 0.1620 0.3881 0.6921; 0.2794 0.1436 0.6022; 0.2748 0.6516 0.5993; 0.7060 0.3514 0.5942; 0.7059 0.8594 0.5926; 0.2077 0.8523 0.5017; 0.2145 0.3564 0.5011; 0.7853 0.6421 0.4990; 0.7921 0.1462 0.4983; 0.2938 0.1392 0.4074; 0.2941 0.6471 0.4058; 0.7252 0.3470 0.4007; 0.7207 0.8550 0.3978; 0.8384 0.6104 0.3080; 0.9140 0.1504 0.3040; 0.3874 0.8538 0.3039; 0.3380 0.4344 0.2958"}}, "run_times": ["a crystal's r²SCAN+rVV10 relaxation in VASP, with steps from PET-MAD, 2 runs (10 atoms): 616 to 629 s each on 16 vCPUs (AMD EPYC).", "a search of the faces with the learned potential PET-MAD, 2 runs (50 atoms): 174 to 351 s each on 16 vCPUs (AMD EPYC).", "a film's r²SCAN+rVV10 relaxation in VASP, with steps from PET-MAD, 6 runs (50 atoms): 908 to 2,099 s each on 16 vCPUs (AMD EPYC, Intel Xeon).", "relaxations with the learned potential PET-MAD (50 atoms): 37 s on 8 vCPUs (AMD EPYC).", "a film's single points in VASP, in r²SCAN+rVV10, r²SCAN, PBEsol and the LDA, with Bader's charges by critic2 (50 atoms): 1,336 s on 16 vCPUs (AMD EPYC).", "a film's one-shot HSE06 single point in VASP, after one in r²SCAN+rVV10 (50 atoms): 1,657 s on 16 vCPUs (AMD EPYC).", "a crystal's single points in VASP, in r²SCAN+rVV10, r²SCAN, PBEsol and the LDA, with Bader's charges by critic2 (10 atoms): 400 s on 8 vCPUs (AMD EPYC).", "a crystal's one-shot HSE06 single point in VASP, after one in r²SCAN+rVV10, 3 runs (10 atoms): 357 to 539 s each on 16 vCPUs (AMD EPYC, Intel Xeon).", "a crystal's single points in VASP, in r²SCAN+rVV10, r²SCAN, PBEsol and the LDA, with Bader's charges by critic2, 2 runs (10 atoms): 281 to 400 s each on 16 vCPUs (AMD EPYC, Intel Xeon)."]}